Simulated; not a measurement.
{"formula": "Ba3Tm2O5Cl2", "space_group": "I4/mmm", "property": "band gap under pressure", "method": {"name": "r²SCAN, from cells of slightly less and more volume with the shape and atoms relaxed, at 0 K", "program": "our DFT code", "known_error": "In our tests of r²SCAN on nine mostly stiff crystals without moments, the gap's dE/d ln V was on average 1.0 eV from the measured one and its dE/dP 7 meV per GPa, though a soft crystal's error per GPa can be many times that; none of those tests used our PAW files with 4f in the core."}, "notes": ["With 4f held in the core, the band edges are those of the other electrons, and the real crystal may have a 4f level between them.", "The remaining notes are on the crystal's structure and ground state.", "Tm is calculated as trivalent, with its 4f electrons held in the core, so their moment and levels are left out. Its PAW file is pslibrary's, regenerated with an added f projector that was set by agreement with VASP.", "Tm's empty 4f level may really lie below the conduction band, and narrow the gap.", "The gap in r²SCAN is usually too narrow, unless a real 4f level lies inside it."], "values": {"gap_slope_with_pressure_meV_per_GPa": -20.7, "gap_slope_with_log_volume_eV": 1.46, "least_direct_gap_slope_with_log_volume_eV": 1.42, "hydrostatic_bulk_modulus_GPa": 70.4}, "structure": {"cell": {"a": 4.365, "c": 24.783}, "sites": [["Ba", "2a", 0, 0, 0], ["Ba", "4e", 0, 0, 0.1609], ["Tm", "4e", 0, 0, 0.4159], ["O", "2b", 0, 0, 0.5], ["O", "8g", 0, 0.5, 0.0949], ["Cl", "4e", 0, 0, 0.2958]], "relaxed_in": "r²SCAN", "starting_structure": "a calculated one from the Open Quantum Materials Database"}, "ground_state": {"method": "r²SCAN", "program": "our DFT code", "energy_above_hull_meV_per_atom": 0, "band_gap_eV": 4.28, "magnetic_order_without_4f_moments": "none"}, "notes_on_the_results": {"notes": ["With 2% less and more volume (steps of 0.02 in ln V), and the shape and atoms relaxed, the pressure changes by +1.54 and −1.28 GPa, which is a bulk modulus of 70.4 GPa. Each 1% of volume changes a by 0.22% and c by 0.55%.", "The r²SCAN gap changes by −27 meV when squeezed and by +31 meV when stretched, so dE/d ln V is 1.46 eV and dE/dP is −20.7 meV per GPa.", "The least direct gap changes by −26 meV when squeezed and by +31 meV when stretched, so its dE/d ln V is 1.42 eV and its dE/dP is −20.2 meV per GPa."]}, "run_times": {"this_property": ["Our DFT code, r²SCAN relaxation in a fixed cell, 7 runs (12 atoms, 144 k-points): from 11 s (4 steps) to 18 s (6 steps) on 16 vCPUs (AMD EPYC), summing to 93 s.", "Our DFT code, r²SCAN single point with band energies, 3 runs (12 atoms, 49 k-points, bands at 26 k-points): 11 to 12 s each on 4 vCPUs (AMD EPYC), summing to 34 s.", "Together these used 27 vCPU-minutes."]}}